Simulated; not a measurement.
{"formula": "In7AlSb8", "space_group": "F-43m", "property": "Seebeck coefficient against doping and temperature", "of": {"carriers": "holes"}, "method": {"name": "Boltzmann equation at a constant relaxation time, on r²SCAN's bands with spin–orbit coupling and without rVV10", "program": "The DFT code and BoltzTraP2 26.3.1", "known_error": "In our tests on six undoped semimetals at 300 K, it had the wrong sign in four, and missed the measured coefficients by 9 to 177 μV/K. In later tests with the DFT code on ScAs and WSi₂, whose bands overlap by over 1 eV, it had the right signs, and missed their small coefficients by up to 7 μV/K. In our tests on 18 doped crystals with gaps under 1 eV in r²SCAN, it missed 76 measured coefficients by 24 μV/K in the median, and nine in ten by under 100."}, "notes": ["BoltzTraP2 interpolated the bands from 47 k-points that symmetry leaves distinct, and misses further points near the edges by about 2 meV.", "The undoped values hang on the gap, and the coefficient above all on the assumption that electrons and holes have the same relaxation time. At 300 K they hold only for a perfect crystal, since a real one's defects can outnumber so few carriers.", "Each mass is that of one parabolic band with as many holes and the same conductivity or Seebeck coefficient. Those are of the holes alone, and count the undoped crystal's own among them.", "While one sign of carrier conducts, the coefficient depends on how the relaxation time changes with energy, and not on its length. The second set of values has scattering in proportion to the density of states, which in doped crystals missed measurements by more, nearly always falling short, and sometimes had the wrong sign.", "The highest power factor is sought among the dopings of 10¹⁷ to 10²¹ per cm³ that give the coefficient the carriers' own sign, and leave the Fermi level within 0.5 eV of the gap.", "Doping only moves the Fermi level in the static crystal's bands, which is crude at 10²¹ per cm³. Phonon drag and polarons are left out, and whether the crystal can be so doped or so heated isn't calculated.", "The remaining notes are on the crystal's structure and ground state.", "The ground state's two gaps alone don't show whether spin–orbit coupling has inverted the bands.", "With spin–orbit coupling a gap in r²SCAN+rVV10 is usually too narrow, unless the bands are inverted, so it needn't be nearer the real one than the gap without."], "caution": "Some of these results are doubtful; see the notes after them.", "structure": {"cell": {"a": 12.947}, "sites": [["In", "4a", 0, 0, 0], ["In", "24g", 0.0008, 0.25, 0.25], ["Al", "4b", 0.5, 0.5, 0.5], ["Sb", "16e", 0.3792, 0.3792, 0.3792], ["Sb", "16e", 0.875, 0.875, 0.875]], "relaxed_in": "r²SCAN+rVV10", "starting_structure": "an ordered model of a disordered alloy, made by putting other elements into a structure from the Materials Project or the Crystallography Open Database and relaxing it with the learned potential PET-OMat"}, "values": {"net_doping_per_cm3": [1e+18, 1e+19, 1e+20, 1e+21], "seebeck_coefficient_microvolt_per_K": {"300 K": [361, 222, 76, 25], "600 K": [-17, 275, 140, 45], "900 K": [-65, 177, 187, 65]}, "seebeck_coefficient_with_scattering_by_density_of_states_microvolt_per_K": {"300 K": [-318, 115, 42, 2], "600 K": [-115, -204, 55, 6], "900 K": [-63, -127, -45, 12]}, "conductivity_over_relaxation_time_1e18_per_ohm_m_s": {"300 K": [0.082, 0.76, 7.0, 52], "600 K": [0.35, 0.76, 6.8, 50], "900 K": [0.99, 1.0, 6.4, 48]}, "undoped_seebeck_coefficient_microvolt_per_K": {"300 K": -174, "600 K": -103, "900 K": -92}, "undoped_seebeck_coefficient_with_scattering_by_density_of_states_microvolt_per_K": {"300 K": -167, "600 K": -76, "900 K": -53}, "undoped_conductivity_over_relaxation_time_1e18_per_ohm_m_s": {"300 K": 0.072, "600 K": 0.46, "900 K": 1.1}, "undoped_carriers_of_each_sign_per_cm3": {"300 K": 5.6e+16, "600 K": 6.2e+17, "900 K": 2.4e+18}, "fermi_level_below_the_valence_band_top_eV": {"300 K": [-0.06, 0.01, 0.13, 0.49], "600 K": [-0.16, -0.05, 0.11, 0.48], "900 K": [-0.23, -0.13, 0.08, 0.46]}, "conductivity_mass_in_electron_masses": {"300 K": [0.37, 0.37, 0.4, 0.54], "600 K": [0.39, 0.39, 0.42, 0.56], "900 K": [0.42, 0.42, 0.44, 0.59]}, "seebeck_mass_in_electron_masses": {"300 K": [0.54, 0.54, 0.57, 0.83], "600 K": [0.56, 0.57, 0.6, 0.76], "900 K": [0.6, 0.6, 0.63, 0.74]}, "highest_power_factor_over_relaxation_time_1e10_W_per_m_K2_s": {"300 K": 4.5, "600 K": 14, "900 K": 26}, "doping_at_that_power_factor_per_cm3": {"300 K": 4e+19, "600 K": 2e+20, "900 K": 3e+20}, "seebeck_coefficient_at_that_power_factor_microvolt_per_K": {"300 K": 131, "600 K": 110, "900 K": 119}, "gap_of_these_bands_eV": 0.13}, "ground_state": {"method": "r²SCAN+rVV10", "program": "dft", "energy_above_hull_meV_per_atom": 5, "magnetic_order": "none"}, "notes_on_the_results": {"notes": ["The undoped crystal's own electrons and holes change the coefficient by 10 μV/K or more up to 10¹⁸ per cm³ at 300 K, up to 10¹⁹ at 600 K and up to 10¹⁹ at 900 K, and the second set's often at heavier doping and lower temperature too. Those values, of which some even have their sign reversed, hang on the gap, and on giving electrons and holes the same relaxation time. r²SCAN usually makes a gap too narrow. HSE06 gives these bands a gap of 0.38 eV.", "The bands have a gap of 0.13 eV, against a gap of 0.35 eV without spin–orbit coupling. A narrow gap or an overlap can change much with the method, and these results with it.", "Within 0.3 eV of their top, the valence bands have maxima at Γ (one valley, shared by 2 bands).", "The remaining notes are on the crystal's structure and ground state.", "In r²SCAN+rVV10, a gap as narrow as this crystal's is often half the real one, or less."]}, "run_times": {"this_property": ["r²SCAN single point, 2 runs (16 atoms): 10 s (16 k-points) and 12 s (4×4×4 k-mesh) on 4 vCPUs (AMD EPYC).", "r²SCAN single point with band energies, 3 runs (16 atoms, 4×4×4 k-mesh): from 10 s (bands at 2 k-points) to 21 s (bands at 20 k-points) on 4 vCPUs (AMD EPYC), summing to 42 s.", "r²SCAN+SOC single point with band energies, 4 runs (16 atoms, 4×4×4 k-mesh): from 16 s (bands at 2 k-points) to 52 s (bands at 33 k-points) on 16 vCPUs (AMD EPYC), summing to 2.2 min.", "BoltzTraP2, band interpolation and Boltzmann transport (16 atoms, 28 bands, 47 irreducible k-points): 6 s on 4 vCPUs (AMD EPYC).", "BoltzTraP2, band interpolation and search for valleys (16 atoms, 28 bands, 47 irreducible k-points): 3 s on 4 vCPUs (AMD EPYC).", "Together these used 41 vCPU-minutes."]}}